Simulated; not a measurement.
{"material": "NbGe₂ on GaSb(001)", "family": "semiconductors under one contact", "design": {"semiconductor": "GaSb", "face": "(001)", "contact": "NbGe2"}, "name": "NbGe₂ on GaSb(001)", "semiconductor": "GaSb", "semiconductor_face": "(001)", "contact": "NbGe2", "contact_structure": "CrSi₂ type", "contact_space_group": "P6_222", "spin": "none, so any magnetic order is left out", "terminating_element": null, "segregated_element": null, "method": "Periodic cells of alternating semiconductor and contact, each with two interfaces and its own orientation of the contact, which takes the strain. The learned potential PET-MAD chose each cell's endings and arrangement. Our DFT code then relaxed all but the semiconductor's middle in r²SCAN (PAW, 480 eV). A barrier joins r²SCAN's Fermi level to the bulk's HSE06 band edges through the electrostatic potential in that middle, with spin–orbit coupling in the valence edge. It and the interface energy are means of the cell's two interfaces. The interface energy is against the bulk semiconductor and the strained contact, whose strain energy is the learned potential's, at the chemical potentials given, which are in the middle of any range that is left free, and against the pure element for any added atoms. That with no reservoir has each cell at the potentials that favour it least, of those that the two crystals allow. A relaxation has settled once its forces are under 0.12 eV/Å and the next step promises under 0.03 eV, or once they are under 0.35 eV/Å and two steps have gained under 0.03 eV.", "check_against_measurements": {"summary": "The calculated electron barriers were compared with 84 published values, for cleanly laid metals and a few silicides on 16 semiconductors, and their difference between two semiconductors under one contact was 0.42 eV off (root mean square), or 0.38 eV without two partly finished cases. Diamond, SiC, GaN and ZnO were then set aside, as their barriers had been 0.6 to 1.2 eV off in separate checks of changing the contact, and on the other eleven it was 0.30 eV off, against 0.58 eV for predicting none, with barriers that were 0.16 eV too low on average, and nearly 0.4 eV on ZnS, ZnTe and CdTe. The difference between two contacts on one III–V crystal was worse than predicting none, and so was that between two nitrides or other such compounds on Si or Ge. On Ge, counting a later comparison, six of the seven contacts that were calculated under 0.35 eV measure 0.49 to 0.60. The ordered alloys, InAs, GaSb, AlSb, AlP, BP, BAs, BeTe, CdSe, the polar faces of CdS, compound contacts on any of these but Si and Ge, hole barriers, interface energies and the effect of changing the face are unchecked.", "properties": {"electron barrier": {"bar": "missed, with an error in a change of 0.42 eV, against a bar of 0.40 and 1.50 for predicting no change, once two partly finished cases are counted", "least_change_taken_as_resolved": "0.45 eV"}}, "failed": {"a barrier's change between two contacts on one III–V crystal": "an error in a change of 0.22 eV, against a bar of 0.40 and 0.17 for predicting no change", "a barrier's change between two nitrides or other such compounds on Si or Ge": "an error in a change of 0.36 eV, against a bar of 0.40 and 0.26 for predicting no change"}}, "notes": ["with one cell, the barrier is that of the arrangement found, and another search could give a different one", "every interface is clean and at 0 K; the search lets the outer 3 to 4 Å of each crystal mix, which for a reactive metal can take up most or all of the contact, as that may be only 11 Å thick", "the search is short and can miss the lowest arrangement, and the barriers have no image lowering or band bending", "the k-mesh is shifted to leave out the zone's centre, so states at a band's very edge aren't sampled; a negative barrier means that the Fermi level lies in the band, and its size is rough", "VASP supplied the band edges' small steps from the k-mesh to the true extrema, and the spin–orbit shift"], "electron_barrier_eV": 0.32, "hole_barrier_eV": 0.22, "hse06_band_gap_eV": 0.54, "interface_energy_J_per_m2": 1.3, "interface_energy_with_no_reservoir_J_per_m2": 1.31, "values_are": "means over the cells", "cells_without_a_result": 0, "barrier_standard_error_eV": 0.14, "barrier_standard_error_is": "from the 0.14 eV by which such a contact's cells usually scatter", "chemical_potentials_against_the_elements_eV": {"Ga": -0.23, "Sb": -0.23, "Nb": -0.49, "Ge": -0.25}, "cells": [{"contact_face": "(0001)", "contact_strains_percent": [4.5, 0.6], "area_angstrom2": 112.8, "formula": "Ga56Ge80Nb40Sb55", "electron_barrier_eV": 0.32, "hole_barrier_eV": 0.22, "interface_energy_J_per_m2": 1.3, "k_mesh": [4, 2, 1], "largest_force_eV_per_angstrom": 0.078, "relaxation_settled": true, "thickest_mixed_layer_angstrom": 0.0, "contact_atoms": 120, "contact_atoms_over_3.6_angstrom_from_the_semiconductors": 90, "structure_from_the_learned_potential": {"lattice_angstrom": [[-8.672, 0.0, 0.0], [-4.336, -13.008, 0.0], [-2.114, -3.937, 46.634]], "species": ["Ge", "Ge", "Nb", "Nb", "Nb", "Nb", "Nb", "Ge", "Ge", "Ge", "Ge", "Ge", "Ge", "Ge", "Ge", "Nb", "Nb", "Nb", "Ge", "Ge", "Nb", "Ge", "Ge", "Ge", "Nb", "Ge", "Ge", "Ge", "Ge", "Ge", "Ga", "Sb", "Sb", "Sb", "Sb", "Sb", "Sb", "Ga", "Ga", "Ga", "Ga", "Ga", "Ga", "Sb", "Sb", "Sb", "Sb", "Sb", "Sb", "Ga", "Ga", "Ga", "Ga", "Ga", "Ga", "Sb", "Sb", "Sb", "Sb", "Sb", "Sb", "Ga", "Ga", "Ga", "Ga", "Ga", "Ga", "Sb", "Sb", "Sb", "Sb", "Sb", "Sb", "Ga", "Ga", "Ga", "Ga", "Ga", "Ga", "Sb", "Sb", "Sb", "Sb", "Sb", "Sb", "Ga", "Ga", "Ga", "Ga", "Ga", "Ga", "Sb", "Sb", "Sb", "Sb", "Sb", "Sb", "Ga", "Ga", "Ga", "Ga", "Ga", "Ga", "Sb", "Sb", "Sb", "Sb", "Sb", "Sb", "Ga", "Ga", "Ga", "Ga", "Ga", "Ga", "Sb", "Sb", "Sb", "Sb", "Sb", "Sb", "Ga", "Ga", "Ga", "Ga", "Ga", "Ga", "Sb", "Sb", "Sb", "Sb", "Sb", "Sb", "Sb", "Ga", "Ga", "Ga", "Ga", "Ga", "Ga", "Ga", "Ge", "Ge", "Ge", "Ge", "Ge", "Ge", "Ge", "Ge", "Ge", "Ge", "Nb", "Nb", "Nb", "Nb", "Nb", "Ge", "Ge", "Ge", "Ge", "Ge", "Ge", "Ge", "Nb", "Ge", "Nb", "Ge", "Nb", "Nb", "Nb", "Ge", "Ge", "Ge", "Ge", "Ge", "Ge", "Ge", "Ge", "Ge", "Ge", "Ge", "Nb", "Nb", "Nb", "Nb", "Nb", "Nb", "Nb", "Nb", "Nb", "Nb", "Ge", "Ge", "Ge", "Ge", "Ge", "Ge", "Ge", "Ge", "Ge", "Ge", "Ge", "Ge", "Ge", "Ge", "Ge", "Ge", "Ge", "Ge", "Ge", "Ge", "Nb", "Nb", "Nb", "Nb", "Nb", "Ge", "Ge", "Ge", "Ge", "Ge", "Ge", "Ge", "Ge", "Ge", "Ge", "Nb", "Nb", "Nb", "Nb", "Nb"], "cartesian_positions_angstrom": [[-1.46, -2.392, -17.831], [-7.201, -2.349, -17.824], [-4.334, -2.363, -17.798], [-8.669, -4.967, -17.786], [-8.665, -10.173, -17.753], [-4.34, -7.563, -17.753], [-4.335, -12.777, -17.753], [-5.835, -10.194, -17.747], [-11.511, -10.178, -17.746], [-5.793, -5.002, -17.764], [-2.875, -4.953, -17.761], [-10.169, -7.582, -17.744], [-7.158, -7.556, -17.739], [-10.126, -12.787, -17.722], [-7.204, -12.748, -17.717], [-8.67, -2.365, -15.635], [-4.333, -10.236, -15.61], [-8.67, -7.54, -15.615], [-2.763, -2.415, -15.574], [-5.898, -2.412, -15.571], [-4.33, -4.807, -15.549], [-10.226, -5.058, -15.523], [-7.11, -5.022, -15.522], [-11.473, -12.775, -15.478], [-8.669, -12.882, -15.484], [-5.86, -12.799, -15.472], [-10.143, -10.085, -15.417], [-7.189, -10.07, -15.415], [-2.875, -7.7, -15.384], [-5.797, -7.714, -15.383], [-8.672, -4.095, -13.611], [-4.328, -2.054, -13.289], [-4.329, -6.352, -13.194], [-8.678, -11.181, -13.17], [-4.337, -11.178, -13.0], [-8.668, -1.378, -12.954], [-8.669, -6.636, -12.926], [-6.46, -2.069, -11.555], [-2.202, -2.068, -11.553], [-6.53, -10.922, -11.532], [-10.821, -10.929, -11.527], [-6.426, -6.531, -11.522], [-2.239, -6.527, -11.518], [-6.488, -4.304, -10.047], [-2.174, -4.301, -10.043], [-10.858, -8.717, -10.022], [-6.484, -8.717, -10.021], [-6.441, -0.001, -9.882], [-2.232, 0.003, -9.886], [-8.667, -4.322, -8.49], [-8.672, -8.657, -8.487], [-4.333, -4.319, -8.476], [-4.334, -8.705, -8.449], [-8.674, -0.011, -8.432], [-8.671, -12.992, -8.32], [-8.672, -6.492, -6.932], [-8.672, -2.181, -6.906], [-4.335, -6.505, -6.933], [-4.336, -2.19, -6.879], [-8.672, -10.791, -6.881], [-4.336, -10.852, -6.894], [-6.504, -10.84, -5.366], [-6.504, -6.504, -5.366], [-10.84, -10.84, -5.366], [-2.168, -6.504, -5.366], [-2.168, -2.168, -5.366], [-6.504, -2.168, -5.366], [-6.504, -8.672, -3.833], [-6.504, -4.336, -3.833], [-10.84, -8.672, -3.833], [-2.168, -4.336, -3.833], [-2.168, 0.0, -3.833], [-6.504, 0.0, -3.833], [0.0, 0.0, -2.3], [-4.336, -8.672, -2.3], [-4.336, 0.0, -2.3], [-8.672, -8.672, -2.3], [-8.672, -4.336, -2.3], [-4.336, -4.336, -2.3], [-4.336, -10.84, -0.766], [-4.336, -6.504, -0.766], [-8.672, -10.84, -0.766], [-8.672, -6.504, -0.766], [-8.672, -2.168, -0.766], [-4.336, -2.168, -0.766], [-6.504, -2.168, 0.766], [-10.84, -10.84, 0.766], [-2.168, -2.168, 0.766], [-6.504, -10.84, 0.766], [-6.504, -6.504, 0.766], [-2.168, -6.504, 0.766], [-6.504, 0.0, 2.3], [-10.84, -8.672, 2.3], [-2.168, 0.0, 2.3], [-6.504, -8.672, 2.3], [-6.504, -4.336, 2.3], [-2.168, -4.336, 2.3], [-4.336, -4.336, 3.833], [-4.336, 0.0, 3.833], [-8.672, -4.336, 3.833], [0.0, 0.0, 3.833], [-4.336, -8.672, 3.833], [-8.672, -8.672, 3.833], [-4.336, -2.168, 5.366], [-8.672, -10.84, 5.366], [-8.672, -2.168, 5.366], [-4.336, -10.84, 5.366], [-4.336, -6.504, 5.366], [-8.672, -6.504, 5.366], [-2.168, -6.478, 6.868], [-2.167, -2.167, 6.919], [-6.505, -6.501, 6.913], [-6.499, -2.199, 6.918], [-10.838, -10.869, 6.89], [-6.512, -10.821, 6.908], [-10.883, -8.655, 8.352], [-2.142, -4.36, 8.447], [-10.824, -13.025, 8.452], [-6.496, -12.986, 8.452], [-6.569, -8.657, 8.463], [-6.466, -4.364, 8.49], [-4.34, -8.652, 9.897], [-8.8, -8.639, 9.957], [-8.663, -0.038, 9.99], [-8.655, -4.325, 10.002], [-4.317, -0.053, 10.006], [-4.271, -4.34, 10.035], [-4.16, -10.806, 11.439], [-8.831, -10.821, 11.479], [-8.661, -2.159, 11.55], [-4.393, -6.613, 11.584], [-4.278, -2.18, 11.585], [-8.676, -6.494, 11.655], [-6.48, -10.281, 13.011], [-6.485, -2.275, 13.128], [-2.12, -2.386, 13.178], [-11.105, -7.611, 13.179], [-6.506, -7.496, 13.19], [-10.836, -10.373, 13.257], [-10.355, -5.087, 13.392], [-6.444, -4.825, 13.416], [-3.556, -0.989, 15.323], [-0.694, -1.042, 15.338], [-12.239, -11.586, 15.363], [-9.349, -11.608, 15.368], [-3.586, -6.257, 15.412], [-7.951, -3.607, 15.433], [-4.917, -3.646, 15.439], [-7.983, -8.907, 15.444], [-4.935, -8.901, 15.444], [-9.264, -6.392, 15.499], [-10.786, -8.873, 15.531], [-6.453, -1.098, 15.55], [-2.106, -3.696, 15.565], [-6.455, -11.482, 15.564], [-6.441, -6.346, 15.627], [-4.938, -1.1, 17.673], [-7.954, -1.092, 17.679], [-7.958, -11.498, 17.69], [-4.948, -11.508, 17.687], [-3.592, -8.891, 17.71], [-9.286, -3.726, 17.722], [-9.301, -8.95, 17.726], [-6.454, -8.901, 17.725], [-3.6, -3.661, 17.734], [-6.443, -3.694, 17.731], [-4.929, -6.299, 17.741], [-2.12, -1.098, 17.731], [-10.783, -11.484, 17.738], [-2.111, -6.294, 17.755], [-7.933, -6.273, 17.763], [-2.821, -2.392, 19.943], [-11.504, -12.828, 19.916], [-7.164, -10.223, 19.926], [-2.823, -7.615, 19.944], [-7.148, -4.99, 19.952], [-5.721, -2.369, 19.927], [-5.726, -12.786, 19.923], [-10.066, -10.206, 19.952], [-5.73, -7.597, 19.94], [-10.066, -4.983, 19.952], [-8.612, -2.388, 19.961], [-8.618, -12.804, 19.96], [-4.281, -10.206, 19.956], [-8.618, -7.607, 19.97], [-4.273, -4.993, 19.976], [-2.112, -3.689, 22.176], [-6.451, -1.091, 22.172], [-6.449, -11.505, 22.171], [-10.786, -8.904, 22.174], [-6.448, -6.298, 22.174], [-7.906, -3.714, 22.176], [-3.571, -1.117, 22.179], [-12.244, -11.538, 22.169], [-7.905, -8.936, 22.172], [-3.57, -6.328, 22.18], [-0.65, -1.063, 22.176], [-9.324, -11.486, 22.179], [-4.987, -8.881, 22.172], [-9.32, -6.275, 22.181], [-4.989, -3.66, 22.177], [-9.316, -3.712, 24.413], [-4.987, -1.124, 24.419], [-4.981, -11.541, 24.42], [-9.317, -8.938, 24.412], [-4.982, -6.321, 24.416], [-7.909, -1.073, 24.426], [-7.906, -11.494, 24.413], [-3.577, -8.899, 24.41], [-7.907, -6.281, 24.415], [-3.575, -3.674, 24.414], [-6.449, -3.691, 24.427], [-2.11, -1.096, 24.429], [-10.785, -11.51, 24.425], [-6.446, -8.908, 24.419], [-2.111, -6.296, 24.423], [-2.836, -2.396, 26.661], [-11.497, -12.794, 26.672], [-7.157, -10.221, 26.643], [-2.812, -7.621, 26.626], [-7.167, -4.985, 26.65], [-5.721, -2.399, 26.667], [-5.725, -12.822, 26.676], [-10.051, -10.226, 26.658], [-5.732, -7.611, 26.64], [-10.068, -4.98, 26.641], [-8.611, -2.407, 26.645], [-8.613, -12.808, 26.634], [-4.278, -10.21, 26.637], [-8.606, -7.617, 26.623], [-4.288, -4.981, 26.632]]}, "structure_relaxed_in_r2scan": {"lattice_angstrom": [[-8.672, 0.0, 0.0], [-4.336, -13.008, 0.0], [-2.105, -3.931, 46.648]], "species": ["Ge", "Ge", "Nb", "Nb", "Nb", "Nb", "Nb", "Ge", "Ge", "Ge", "Ge", "Ge", "Ge", "Ge", "Ge", "Nb", "Nb", "Nb", "Ge", "Ge", "Nb", "Ge", "Ge", "Ge", "Nb", "Ge", "Ge", "Ge", "Ge", "Ge", "Ga", "Sb", "Sb", "Sb", "Sb", "Sb", "Sb", "Ga", "Ga", "Ga", "Ga", "Ga", "Ga", "Sb", "Sb", "Sb", "Sb", "Sb", "Sb", "Ga", "Ga", "Ga", "Ga", "Ga", "Ga", "Sb", "Sb", "Sb", "Sb", "Sb", "Sb", "Ga", "Ga", "Ga", "Ga", "Ga", "Ga", "Sb", "Sb", "Sb", "Sb", "Sb", "Sb", "Ga", "Ga", "Ga", "Ga", "Ga", "Ga", "Sb", "Sb", "Sb", "Sb", "Sb", "Sb", "Ga", "Ga", "Ga", "Ga", "Ga", "Ga", "Sb", "Sb", "Sb", "Sb", "Sb", "Sb", "Ga", "Ga", "Ga", "Ga", "Ga", "Ga", "Sb", "Sb", "Sb", "Sb", "Sb", "Sb", "Ga", "Ga", "Ga", "Ga", "Ga", "Ga", "Sb", "Sb", "Sb", "Sb", "Sb", "Sb", "Ga", "Ga", "Ga", "Ga", "Ga", "Ga", "Sb", "Sb", "Sb", "Sb", "Sb", "Sb", "Sb", "Ga", "Ga", "Ga", "Ga", "Ga", "Ga", "Ga", "Ge", "Ge", "Ge", "Ge", "Ge", "Ge", "Ge", "Ge", "Ge", "Ge", "Nb", "Nb", "Nb", "Nb", "Nb", "Ge", "Ge", "Ge", "Ge", "Ge", "Ge", "Ge", "Nb", "Ge", "Nb", "Ge", "Nb", "Nb", "Nb", "Ge", "Ge", "Ge", "Ge", "Ge", "Ge", "Ge", "Ge", "Ge", "Ge", "Ge", "Nb", "Nb", "Nb", "Nb", "Nb", "Nb", "Nb", "Nb", "Nb", "Nb", "Ge", "Ge", "Ge", "Ge", "Ge", "Ge", "Ge", "Ge", "Ge", "Ge", "Ge", "Ge", "Ge", "Ge", "Ge", "Ge", "Ge", "Ge", "Ge", "Ge", "Nb", "Nb", "Nb", "Nb", "Nb", "Ge", "Ge", "Ge", "Ge", "Ge", "Ge", "Ge", "Ge", "Ge", "Ge", "Nb", "Nb", "Nb", "Nb", "Nb"], "cartesian_positions_angstrom": [[-1.484, -2.419, -17.803], [-7.196, -2.337, -17.802], [-4.343, -2.384, -17.802], [-8.686, -5.008, -17.719], [-8.672, -10.163, -17.773], [-4.347, -7.559, -17.765], [-4.341, -12.778, -17.705], [-5.853, -10.216, -17.721], [-11.504, -10.158, -17.728], [-5.804, -5.006, -17.756], [-2.875, -4.931, -17.751], [-10.19, -7.603, -17.728], [-7.164, -7.554, -17.713], [-10.141, -12.804, -17.711], [-7.213, -12.743, -17.714], [-8.678, -2.346, -15.66], [-4.334, -10.276, -15.615], [-8.685, -7.535, -15.619], [-2.804, -2.379, -15.559], [-5.872, -2.381, -15.557], [-4.346, -4.774, -15.565], [-10.315, -5.082, -15.473], [-7.065, -4.97, -15.497], [-11.45, -12.758, -15.433], [-8.675, -12.929, -15.472], [-5.907, -12.824, -15.441], [-10.116, -10.085, -15.402], [-7.242, -10.029, -15.377], [-2.916, -7.691, -15.371], [-5.77, -7.755, -15.356], [-8.732, -4.126, -13.677], [-4.337, -2.122, -13.247], [-4.334, -6.329, -13.172], [-8.663, -11.218, -13.149], [-4.34, -11.148, -12.978], [-8.662, -1.367, -12.96], [-8.652, -6.648, -12.901], [-6.466, -2.079, -11.559], [-2.189, -2.096, -11.569], [-6.54, -10.931, -11.509], [-10.801, -10.92, -11.522], [-6.414, -6.537, -11.507], [-2.24, -6.531, -11.522], [-6.499, -4.307, -10.046], [-2.168, -4.312, -10.043], [-10.862, -8.716, -10.017], [-6.478, -8.723, -10.009], [-6.432, -0.008, -9.899], [-2.233, -0.023, -9.9], [-8.67, -4.332, -8.487], [-8.672, -8.666, -8.488], [-4.335, -4.313, -8.49], [-4.333, -8.712, -8.438], [-8.669, -0.019, -8.45], [-8.668, -13.002, -8.323], [-8.671, -6.502, -6.93], [-8.671, -2.183, -6.91], [-4.336, -6.5, -6.937], [-4.336, -2.196, -6.878], [-8.672, -10.798, -6.884], [-4.335, -10.864, -6.896], [-6.504, -10.84, -5.366], [-6.504, -6.504, -5.366], [-10.84, -10.84, -5.366], [-2.168, -6.504, -5.366], [-2.168, -2.168, -5.366], [-6.504, -2.168, -5.366], [-6.504, -8.672, -3.833], [-6.504, -4.336, -3.833], [-10.84, -8.672, -3.833], [-2.168, -4.336, -3.833], [-2.168, 0.0, -3.833], [-6.504, 0.0, -3.833], [0.0, 0.0, -2.3], [-4.336, -8.672, -2.3], [-4.336, 0.0, -2.3], [-8.672, -8.672, -2.3], [-8.672, -4.336, -2.3], [-4.336, -4.336, -2.3], [-4.336, -10.84, -0.766], [-4.336, -6.504, -0.766], [-8.672, -10.84, -0.766], [-8.672, -6.504, -0.766], [-8.672, -2.168, -0.766], [-4.336, -2.168, -0.766], [-6.504, -2.168, 0.766], [-10.84, -10.84, 0.766], [-2.168, -2.168, 0.766], [-6.504, -10.84, 0.766], [-6.504, -6.504, 0.766], [-2.168, -6.504, 0.766], [-6.504, 0.0, 2.3], [-10.84, -8.672, 2.3], [-2.168, 0.0, 2.3], [-6.504, -8.672, 2.3], [-6.504, -4.336, 2.3], [-2.168, -4.336, 2.3], [-4.336, -4.336, 3.833], [-4.336, 0.0, 3.833], [-8.672, -4.336, 3.833], [0.0, 0.0, 3.833], [-4.336, -8.672, 3.833], [-8.672, -8.672, 3.833], [-4.336, -2.168, 5.366], [-8.672, -10.84, 5.366], [-8.672, -2.168, 5.366], [-4.336, -10.84, 5.366], [-4.336, -6.504, 5.366], [-8.672, -6.504, 5.366], [-2.167, -6.466, 6.87], [-2.17, -2.172, 6.92], [-6.504, -6.495, 6.914], [-6.494, -2.19, 6.917], [-10.834, -10.871, 6.892], [-6.518, -10.826, 6.908], [-10.879, -8.651, 8.34], [-2.122, -4.353, 8.456], [-10.828, -13.02, 8.455], [-6.499, -12.991, 8.45], [-6.586, -8.657, 8.454], [-6.431, -4.35, 8.486], [-4.348, -8.692, 9.865], [-8.813, -8.616, 9.966], [-8.669, -0.039, 9.99], [-8.615, -4.294, 9.991], [-4.318, -0.053, 10.002], [-4.249, -4.344, 10.056], [-4.168, -10.812, 11.439], [-8.86, -10.804, 11.458], [-8.645, -2.15, 11.558], [-4.41, -6.661, 11.539], [-4.262, -2.18, 11.587], [-8.613, -6.436, 11.616], [-6.507, -10.323, 13.018], [-6.455, -2.311, 13.118], [-2.102, -2.367, 13.197], [-11.349, -7.662, 13.324], [-6.48, -7.506, 13.194], [-10.846, -10.447, 13.278], [-10.177, -5.119, 13.443], [-6.53, -4.84, 13.562], [-3.514, -1.001, 15.309], [-0.774, -1.042, 15.305], [-12.169, -11.579, 15.35], [-9.406, -11.625, 15.334], [-3.567, -6.206, 15.427], [-8.006, -3.509, 15.382], [-4.904, -3.612, 15.392], [-7.987, -8.877, 15.396], [-4.93, -8.905, 15.374], [-9.301, -6.477, 15.484], [-10.779, -8.919, 15.57], [-6.457, -1.1, 15.565], [-2.124, -3.705, 15.584], [-6.453, -11.497, 15.583], [-6.442, -6.435, 15.68], [-4.934, -1.118, 17.66], [-7.976, -1.061, 17.669], [-7.975, -11.484, 17.666], [-4.946, -11.54, 17.68], [-3.608, -8.888, 17.687], [-9.296, -3.743, 17.703], [-9.288, -8.966, 17.722], [-6.45, -8.912, 17.686], [-3.616, -3.653, 17.725], [-6.459, -3.673, 17.686], [-4.927, -6.327, 17.748], [-2.122, -1.107, 17.755], [-10.788, -11.476, 17.768], [-2.116, -6.31, 17.762], [-7.957, -6.236, 17.748], [-2.845, -2.408, 19.952], [-11.514, -12.841, 19.925], [-7.174, -10.234, 19.915], [-2.842, -7.629, 19.943], [-7.16, -4.989, 19.937], [-5.721, -2.371, 19.912], [-5.726, -12.782, 19.931], [-10.05, -10.194, 19.956], [-5.735, -7.604, 19.931], [-10.058, -4.986, 19.95], [-8.62, -2.399, 19.96], [-8.619, -12.81, 19.967], [-4.278, -10.204, 19.958], [-8.622, -7.609, 19.972], [-4.272, -4.992, 19.979], [-2.114, -3.699, 22.186], [-6.448, -1.102, 22.182], [-6.451, -11.501, 22.181], [-10.784, -8.906, 22.185], [-6.447, -6.303, 22.178], [-7.917, -3.738, 22.181], [-3.581, -1.139, 22.184], [-12.25, -11.552, 22.173], [-7.914, -8.961, 22.175], [-3.576, -6.348, 22.179], [-0.649, -1.054, 22.176], [-9.318, -11.469, 22.18], [-4.981, -8.864, 22.176], [-9.316, -6.261, 22.182], [-4.988, -3.644, 22.179], [-9.318, -3.725, 24.431], [-4.987, -1.129, 24.439], [-4.982, -11.547, 24.439], [-9.319, -8.946, 24.433], [-4.98, -6.332, 24.428], [-7.916, -1.063, 24.442], [-7.914, -11.484, 24.432], [-3.582, -8.881, 24.429], [-7.912, -6.269, 24.43], [-3.58, -3.663, 24.433], [-6.448, -3.7, 24.438], [-2.113, -1.103, 24.44], [-10.784, -11.507, 24.435], [-6.451, -8.905, 24.426], [-2.111, -6.305, 24.442], [-2.851, -2.391, 26.696], [-11.516, -12.787, 26.688], [-7.182, -10.208, 26.662], [-2.834, -7.622, 26.672], [-7.195, -4.98, 26.673], [-5.709, -2.409, 26.684], [-5.721, -12.827, 26.694], [-10.048, -10.225, 26.696], [-5.711, -7.616, 26.65], [-10.06, -4.987, 26.676], [-8.608, -2.41, 26.666], [-8.616, -12.808, 26.661], [-4.289, -10.203, 26.659], [-8.609, -7.614, 26.642], [-4.289, -4.988, 26.651]]}}], "notes_on_the_results": {"notes": ["the calculated gap is 0.2 to 0.4 eV narrower than the measured one"]}, "run_times": ["structure search with the learned potential PET-MAD (231 atoms): 888 s on 16 vCPUs (AMD EPYC).", "r²SCAN relaxation in our DFT code (231 atoms): 938 s on 60 vCPUs (AMD EPYC).", "r²SCAN single point in our DFT code (231 atoms): 1,283 s on 60 vCPUs (Intel Xeon)."]}